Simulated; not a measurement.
{"formula": "TiOBr", "space_group": "Pmmn", "property": "relaxed structure and ground state", "method": {"name": "PBE+D3", "program": "dft", "in_general": "The crystal is relaxed with density functional theory in a plane-wave PAW code, using PBE+D3, with spin. That is PBE, a GGA functional, with the D3(BJ) correction for dispersion forces. DFT starts from a learned potential's guess (PET-MAD or PET-OMat) where that lies near the starting structure, and from the starting structure too where the guess goes far. A few collinear magnetic orders are tried wherever a moment survives, and the relaxation keeps the starting symmetry unless such an order lowers it. All this is at 0 K, for perfectly ordered crystals, without zero-point energy, spin–orbit coupling or a Hubbard U."}, "structure": {"origin_choice": 2, "cell": {"a": 3.35, "b": 4.021, "c": 7.889}, "sites": [["Ti", "2a", 0.25, 0.25, 0.0792], ["O", "2b", 0.25, 0.75, 0.0716], ["Br", "2b", 0.25, 0.75, 0.6727]], "relaxed_in": "PBE+D3", "starting_structure": "a measured one from the Crystallography Open Database", "before_relaxation": {"space_group": "Pmmn", "origin_choice": 2, "cell": {"a": 3.487, "b": 3.787, "c": 8.529}, "sites": [["Ti", "2a", 0.25, 0.25, 0.1108], ["O", "2b", 0.25, 0.75, 0.055], ["Br", "2b", 0.25, 0.75, 0.672]]}}, "values": {"volume_Å3_per_atom": 17.71, "density_g_per_cm3": 4.49, "formation_energy_eV_per_atom": -2.127, "band_gap_eV": 0.0, "magnetic_order": "none"}, "measured": ["Measured at an unlisted temperature: a = 3.487 Å, b = 3.787 Å and c = 8.529 Å (Zeitschrift für anorganische und allgemeine Chemie 387, 137, 1972; COD 1523160). The relaxed volume is 5.7% smaller. In the measured cell, the relaxed fractional coordinates put every atom within 0.27 Å of its measured place."], "notes_on_the_results": {"notes": ["Relaxed TiOBr: space group Pmmn, 6 atoms in the primitive cell, 17.71 Å³ per atom, 4.49 g/cm³", "Neighbours: Ti has 4 O (2 at 2.01 and 2 at 2.05 Å) and 2 Br at 2.58 Å [TiO₄Br₂ octahedron, angles 81 to 109°]. O has 4 Ti (2 at 2.01 and 2 at 2.05 Å). Br has 2 Ti at 2.58 Å (81° apart). The shortest Ti–Ti distance is 2.90 Å.", "The strongest bonds, judged by their lengths, form layers, and the shortest contact between those is Br–Br at 3.78 Å.", "DFT ends in this structure both from the starting structure and from a learned potential's guess.", "Formation energy: −2.127 eV per atom, from ω-Ti (space group P6/mmm; PBE+D3 puts this form 15 meV per atom lower than hcp Ti), O₂ molecules and solid Br₂ (space group Cmce).", "Magnetism: no moments. No lower state came from starting with parallel or opposed spins.", "Band gap (PBE+D3): none, so it is a metal. The density of states at the Fermi level, averaged over about 0.1 eV, is 0.59 per eV per atom."]}, "run_times": {"this_calculation": ["PBE+D3 single point, 14 runs: from 3 s (6 atoms, 168 k-points, spin-polarised, light settings) to 8 s (6 atoms, 80 k-points, spin-polarised) on 4 vCPUs (AMD EPYC), summing to 78 s.", "PBE+D3 relaxation, 4 runs (6 atoms): from 10 s (144 k-points, 6 steps) to 13 s (144 k-points, spin-polarised, 10 steps) on 4 vCPUs (AMD EPYC), summing to 45 s.", "PBE+D3 relaxation (6 atoms, 792 k-points, 7 steps): 12 s on 16 vCPUs (AMD EPYC).", "PBE+D3 single point with band energies (6 atoms, 432 k-points, bands at 338 k-points): 7 s on 4 vCPUs (AMD EPYC).", "s-dftd3, D3 dispersion energies at several volumes (6 atoms): 1 s on 4 vCPUs (AMD EPYC).", "Together these used 12 vCPU-minutes."]}}